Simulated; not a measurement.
{"formula": "Rb3Sb2OCl10", "space_group": "I4/mmm", "property": "relaxed structure and formation energy", "method": {"name": "r²SCAN+rVV10", "program": "dft"}, "notes": ["A learned potential took the relaxation's first steps, and DFT finished it. No distortion of lower symmetry was looked for, except any that an order of spins or orbitals brings, so the crystal may be unstable against one.", "The values with spin–orbit coupling rest on a further run, with no atom moved. All the others leave it out.", "The hull is built from a list of measured and predicted phases of these elements, in the same method. Most of those were relaxed by a learned potential and then loosely by DFT, which in a few left the potential's cell as it was.", "The states at the Fermi level are averaged over about 0.1 eV.", "A label such as Rb1 counts that element's sites, in the structure's order.", "The formation energy is relative to bcc Rb, rhombohedral Sb, O₂ molecules and Cl₂ molecules.", "Our list of phases has no other structure of this formula, so none was compared."], "caution": "Some of these results are doubtful; see the notes after them.", "values": {"formation_energy_eV_per_atom": -1.557, "energy_above_hull_meV_per_atom": 26, "cohesive_energy_eV_per_atom": 3.06, "band_gap_eV": 0.0, "states_at_fermi_level_per_eV_per_atom": 0.25, "unenhanced_sommerfeld_coefficient_mJ_per_K2_per_mol_of_atoms": 0.58, "density_g_per_cm3": 3.15, "volume_Å3_per_atom": 28.64, "magnetic_order": "none", "formation_energy_with_spin_orbit_eV_per_atom": -1.553, "band_gap_with_spin_orbit_eV": 0.0, "states_at_fermi_level_with_spin_orbit_per_eV_per_atom": 0.25, "dimensions_of_bonding": 3, "is_polar": false, "nearest_neighbours_Å": {"Sb–O": 1.93, "Sb–Cl": 2.47, "Rb–Cl": 3.33}, "neighbours": {"Rb1": "8 Cl at 3.33 Å [RbCl₈ cube]", "Rb2": "12 Cl (8 at 3.48 and 4 at 3.57 Å) [RbCl₁₂ cuboctahedron]", "Sb": "1 O at 1.93 Å and 5 Cl (4 at 2.47 and 1 at 2.50 Å) [SbOCl₅ octahedron, angles 86 to 94°]", "O": "2 Sb at 1.93 Å (180° apart)", "Cl1": "1 Sb at 2.50 Å and 4 Rb at 3.57 Å", "Cl2": "1 Sb at 2.47 Å and 3 Rb (1 at 3.33 and 2 at 3.48 Å)"}, "shortest_distances_of_other_pairs_Å": {"Sb–Sb": 3.85}, "lowest_mixture_of_other_formulas": [{"formula": "Rb2SbCl6", "space_group": "Fm-3m", "share_of_atoms": 0.562, "formation_energy_eV_per_atom": -1.649, "structure_is_from": "the Materials Project"}, {"formula": "RbSbCl6", "space_group": "C2/c", "share_of_atoms": 0.308, "formation_energy_eV_per_atom": -1.365, "structure_is_from": "the Materials Project"}, {"formula": "RbSb5O13", "space_group": "Cmcm", "share_of_atoms": 0.091, "formation_energy_eV_per_atom": -1.627, "structure_is_by_analogy": true}, {"formula": "RbCl", "space_group": "Pm-3m", "share_of_atoms": 0.038, "formation_energy_eV_per_atom": -2.282, "structure_is_from": "the Materials Project"}], "energy_above_that_mixture_meV_per_atom": 26}, "structure": {"cell": {"a": 7.147, "c": 17.942}, "sites": [["Rb", "2a", 0, 0, 0], ["Rb", "4d", 0, 0.5, 0.25], ["Sb", "4e", 0, 0, 0.3926], ["O", "2b", 0, 0, 0.5], ["Cl", "4e", 0, 0, 0.2532], ["Cl", "16m", 0.2436, 0.2436, 0.3837]], "relaxed_in": "r²SCAN+rVV10", "before_relaxation": {"source": "a calculated one, made by putting other elements into a structure from the Materials Project or the Crystallography Open Database and relaxing it with the learned potential PET-OMat", "space_group": "I4/mmm", "cell": {"a": 7.411, "c": 18.614}, "sites": [["Rb", "2a", 0, 0, 0], ["Rb", "4d", 0, 0.5, 0.25], ["Sb", "4e", 0, 0, 0.3948], ["O", "2b", 0, 0, 0.5], ["Cl", "4e", 0, 0, 0.2582], ["Cl", "16m", 0.2389, 0.2389, 0.3842]]}}, "notes_on_the_results": {"notes": ["Through its 1 O and 5 Cl, Sb shares a corner with 1 Sb (Sb–O–Sb 180°). That count leaves out Rb.", "The RbCl in the mixture lies 5 meV per atom below its usual form, which is in space group Fm-3m (COD 9009736).", "No moments survive from a start with parallel spins.", "Its Fermi level lies about 0.8 eV above a gap of about 1.2 eV, with 1 electron between them for every 16 atoms.", "By the formula's charges, its Sb has a partly filled s shell, so in the real crystal those ions may split into two valences and open a gap. In our tests BaBiO₃, SrBiO₃ and BiO₂ were metals with one Bi site, but had gaps in lower forms with two."], "on_the_method": {"known_error": "On compounds with a large volume per atom in our tests, it missed measured formation enthalpies by 0.06 eV per atom and volumes by 1.7% on average. Its competing phases and elements may have used any of our builds. Put on one zero, their energies agreed within 0.13 meV per atom in nine of ten, but about one magnetic run in fifty ended in another state."}}, "run_times": {"relaxation_and_ground_state": ["The learned potential PET-MAD, first guess at the structure, which DFT may not use (16 atoms): 14 s on 4 vCPUs (AMD EPYC).", "r²SCAN+rVV10 single point, 2 runs (16 atoms): 7 s (75 k-points, light settings) and 10 s (32 k-points, spin-polarised) on 4 vCPUs (AMD EPYC).", "r²SCAN+rVV10 single point, 2 runs (16 atoms): 4 s (75 k-points, spin-polarised, light settings) and 5 s (200 k-points) on 16 vCPUs (AMD EPYC).", "r²SCAN+rVV10 relaxation (16 atoms, 75 k-points, 6 steps): 6 s on 16 vCPUs (AMD EPYC).", "r²SCAN+rVV10 single point with band energies (16 atoms, 147 k-points, bands at 60 k-points): 8 s on 16 vCPUs (AMD EPYC).", "r²SCAN+rVV10 single point with density of states (16 atoms, 75 k-points, 600-point k-mesh for the density of states): 7 s on 16 vCPUs (AMD EPYC).", "r²SCAN+rVV10+SOC single point with density of states (16 atoms, 75 k-points, 600-point k-mesh for the density of states): 19 s on 16 vCPUs (AMD EPYC).", "Together these used 15 vCPU-minutes."]}}